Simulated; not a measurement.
{"formula": "Sr3In2Ga2", "space_group": "C2/m", "property": "Bader charges", "method": {"name": "r²SCAN, with Bader's analysis of the density", "program": "our DFT code", "known_error": "In our tests on over 100 crystals, our DFT code's and VASP's mean charges of an element differed by 0.01 e in the median, and by about 0.3 e at most, in perchlorates, where our DFT code's match a calculation with all the electrons."}, "notes": ["Sites are numbered by element in the order of the structure's list, and are given only where an element's atoms differ by 0.05 e or more.", "A Bader charge is not an oxidation state: in a salt it's usually smaller, and in an alloy it also counts how the atoms share the space.", "Our own script averages the atoms' charges, and gives any maximum of the density on a bond between two like atoms of a non-metal or metalloid to those atoms.", "Electrons between the atoms, as in an electride, count as an atom's unless the density has a maximum there."], "values": {"mean_charges_e": {"Sr": 1.33, "In": -1.15, "Ga": -0.85}, "charges_of_unlike_sites_e": {"Sr1": 1.37, "Sr2": 1.31}, "mean_basin_volumes_Å3": {"Sr": 22.5, "In": 45.1, "Ga": 30.0}}, "structure": {"cell": {"a": 12.406, "b": 4.335, "c": 8.949, "beta": 115.31}, "sites": [["Sr", "2a", 0, 0, 0], ["Sr", "4i", 0.1939, 0, 0.6525], ["In", "4i", 0.4782, 0, 0.6651], ["Ga", "4i", 0.3003, 0, 0.0627]], "relaxed_in": "r²SCAN", "starting_structure": "a calculated one from the Alexandria database"}, "ground_state": {"method": "r²SCAN", "program": "our DFT code", "energy_above_hull_meV_per_atom": 18, "magnetic_order": "none"}, "run_times": {"this_property": ["Our DFT code, r²SCAN single point with Bader charges (7 atoms, 450 k-points): 11 s on 16 vCPUs (AMD EPYC)."]}}